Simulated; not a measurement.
{"material": "amorphous SiO₂/largely crystalline HfO₂ with an oxide layer of 75% Y and 25% B", "family": "dipole layers between amorphous silica and largely crystalline hafnia", "design": {"dopant": "Y", "codopant": "B", "share": 25}, "added_cations_1e14_per_cm2": {"B": 1.81, "Y": 5.44}, "method": "Learned potentials made this structure. NEP89 quenched the two films, and PET-MAD relaxed them, and then, with every mass set to 25 u, melted the middle of the stack at 5000 K, held it at 3200 K for 4.5 ps, cooled it to 1400 K in 9 ps and then to 100 K, and relaxed it. r²SCAN at 500 eV (PAW, Γ point, dipole correction) then relaxed it for up to 12 steps, towards 0.12 eV/Å. Atoms tagged 0 stayed where the potentials put them, and those tagged 2 moved as one body. The undoped stacks' and crystalline oxides' values were calculated beforehand in the DFT code, with the same PAW files. A threshold shift is the vacuum step of a blank, which is the same stack with a layer of HfO₂, less this stack's.", "check_against_measurements": "This method missed its check: for six elements, differences between mean shifts were 0.32 V off, where 0.25 was allowed and predicting no change gives 0.44. That supports a large change's direction, and not its size. The other quantities are unchecked. No measured shift was compared for B. Measured with Y alone, in other stacks: −0.14 V for 0.1 nm of its oxide, and −0.22 V for 0.7 nm (Zheng et al., IEEE Transactions on Electron Devices, 2022).", "limits": "There is no silicon channel, gate metal or fixed charge, and the layer was put at the interface by hand. The potentials have no explicit long-range electrostatics. PET-MAD's energies favour large dipoles more than r²SCAN's do, so it probably exaggerates differences between layers. The slab's free faces can set its gap. The melt's height is fixed by an assumed volume for each oxide, which the added thickness mostly repeats.", "note": "This is one small glass. Its step scatters from glass to glass by 0.6 to 1.2 V, depending on the layer, so only the mean of many is a prediction. A state's shares are as the DFT code divides it among the atoms, and another division would give other shares.", "zero_of_the_shifts": "The blank only adds HfO₂ to HfO₂, which should shift nothing, yet its vacuum step lies 0.26 ± 0.05 V from that of the stack with no layer, for an unknown cause. So the zero of these shifts is unsure by about that much, and those from the blank were mostly more negative than the measured ones.", "threshold_shift_of_all_cells_V": {"mean": -0.289, "standard_error": 0.069, "cells": 127, "mean_from_the_stack_with_no_layer": -0.021}, "r2SCAN": {"vacuum_step_hafnia_less_silica_eV": -1.242, "slab_gap_eV": 4.33, "highest_filled_state_shares": {"Si": 0.01, "O": 0.93, "Hf": 0.04, "B": 0.0, "Y": 0.02}, "lowest_empty_state_shares": {"Si": 0.0, "O": 0.39, "Hf": 0.61, "B": 0.0, "Y": 0.0}, "threshold_shift_V": -0.61, "largest_force_left_eV_per_angstrom": 0.102, "dopants": {"B": {"effective_coordination_number": 2.94, "oxygen_bond_angstrom": 1.366, "share_of_its_oxygens_on_Si": 0.17, "share_of_its_oxygens_on_Hf": 1.0}, "Y": {"effective_coordination_number": 5.58, "oxygen_bond_angstrom": 2.279, "share_of_its_oxygens_on_Si": 0.66, "share_of_its_oxygens_on_Hf": 0.55}}, "Si_O_Si_bridges": 39, "oxygens_on_one_Si": 18, "O_O_bonds": 0}, "structure_from_the_learned_potentials": {"cell_angstrom": [10.5, 10.5, 29.0], "elements": "Si Si Si O O O O O Si O O O O O O O O O Si O Si O O O Si O O O O O Si O Si O O Si Si O Si Si Si O O O Si O O O Si O O Si O Si Si O O O O O O O O Si O O O Si Si O Si Si Hf O O Hf Hf O Hf O O O O O O Hf O Hf O Hf Hf O O Hf Hf O O O O Hf O O Hf O O O O Hf Hf Hf O Hf O O O O O Hf O O O O O Hf O Hf Hf O Hf O O O Hf O Hf O O O O O Hf O O O B Y Y O Y O O O Y O O O O B O O Y O O Y", "tags": "10100011001001011011010010101011010110001111011001101101000110010101100012212221222112122222121212221112112111221111212111212122111122222121112111111111111111111111", "positions_angstrom": [[6.054, 7.579, 11.278], [5.356, 6.507, 5.931], [5.518, 1.635, 9.325], [4.18, 5.397, 5.77], [1.628, 4.806, 5.699], [1.114, 8.47, 7.865], [8.675, 0.036, 12.21], [6.318, 2.966, 13.914], [8.049, 5.33, 6.143], [6.78, 2.412, 8.596], [1.467, 8.004, 14.523], [6.089, 2.103, 6.079], [2.906, 4.525, 7.994], [4.656, 2.607, 10.326], [0.042, 10.028, 6.067], [10.163, 8.118, 12.709], [8.578, 3.421, 12.764], [6.75, 5.894, 5.338], [2.786, 5.636, 9.189], [4.885, 8.118, 12.291], [1.043, 8.726, 6.273], [5.495, 7.926, 9.814], [2.514, 9.02, 5.714], [9.442, 9.755, 8.399], [0.775, 1.017, 9.626], [4.476, 9.098, 7.617], [6.6, 6.11, 11.538], [7.927, 3.803, 6.652], [2.149, 3.533, 11.631], [8.487, 1.21, 6.848], [9.48, 9.481, 13.29], [2.313, 1.519, 9.918], [0.017, 8.71, 9.023], [0.121, 10.467, 13.971], [3.513, 2.834, 6.058], [3.155, 2.278, 11.091], [0.487, 7.006, 13.612], [0.571, 7.324, 5.613], [4.574, 1.642, 6.431], [4.758, 7.742, 8.451], [7.862, 3.157, 14.282], [0.762, 9.851, 9.982], [6.424, 0.608, 10.349], [6.104, 10.417, 12.892], [0.358, 5.767, 6.052], [10.347, 1.771, 10.696], [1.376, 5.987, 12.642], [5.62, 6.753, 7.514], [9.351, 6.058, 8.578], [1.333, 5.554, 9.98], [8.807, 4.981, 9.65], [4.083, 9.208, 6.037], [3.554, 5.438, 10.68], [2.006, 2.967, 15.138], [9.804, 0.37, 7.271], [9.741, 7.392, 9.454], [4.896, 7.964, 5.312], [0.142, 5.61, 7.672], [4.504, 1.344, 8.035], [7.273, 8.676, 11.357], [3.512, 1.484, 12.399], [0.369, 1.413, 7.975], [4.37, 0.25, 5.613], [5.214, 9.126, 13.517], [9.456, 5.36, 5.316], [2.293, 1.349, 15.184], [3.315, 7.041, 8.618], [2.064, 5.152, 11.414], [7.116, 10.26, 11.61], [8.207, 6.273, 7.464], [3.06, 4.377, 6.371], [7.349, 2.369, 7.06], [8.206, 5.156, 19.28], [9.922, 5.258, 23.632], [6.425, 8.065, 23.687], [8.437, 0.073, 19.592], [1.175, 9.216, 23.256], [9.924, 0.008, 23.633], [8.173, 3.966, 23.261], [7.371, 3.591, 18.442], [1.174, 7.747, 21.866], [1.172, 5.222, 21.674], [2.922, 5.259, 23.627], [2.501, 3.953, 19.206], [9.992, 1.225, 20.06], [2.924, 1.383, 22.157], [2.94, 6.33, 20.069], [8.176, 9.216, 23.26], [6.421, 2.816, 23.688], [6.423, 1.38, 22.163], [1.173, 3.967, 23.255], [8.171, 2.495, 21.874], [0.577, 3.3, 14.487], [2.924, 6.633, 22.157], [8.07, 0.058, 15.879], [4.682, 10.472, 21.675], [10.191, 9.27, 19.444], [2.925, 8.069, 23.683], [4.679, 5.223, 21.676], [4.674, 3.966, 23.258], [4.674, 2.896, 16.644], [5.527, 8.724, 18.596], [1.249, 0.021, 19.546], [8.174, 7.746, 21.871], [7.121, 8.636, 16.858], [4.077, 9.912, 14.346], [8.173, 5.219, 21.677], [4.36, 4.94, 15.854], [1.142, 5.404, 19.464], [6.192, 2.085, 17.973], [4.676, 7.747, 21.869], [9.921, 1.38, 22.16], [2.93, 1.254, 19.992], [1.904, 3.534, 16.679], [2.735, 9.19, 19.525], [0.82, 6.544, 17.752], [8.173, 10.47, 21.678], [9.826, 7.794, 18.145], [6.423, 5.257, 23.634], [8.433, 9.072, 14.45], [6.404, 5.963, 19.929], [4.551, 5.637, 17.674], [1.172, 10.472, 21.673], [1.258, 10.176, 15.859], [9.927, 8.068, 23.684], [4.417, 10.122, 19.648], [4.677, 9.216, 23.258], [1.171, 2.495, 21.866], [3.107, 2.407, 18.095], [3.106, 6.518, 15.443], [4.443, 0.634, 17.924], [10.087, 4.302, 18.659], [6.425, 6.63, 22.161], [4.674, 2.497, 21.868], [9.923, 6.631, 22.159], [6.424, 0.006, 23.636], [2.925, 0.009, 23.626], [8.055, 0.838, 17.759], [2.922, 2.819, 23.681], [7.876, 8.607, 19.073], [4.513, 5.089, 19.52], [1.565, 0.732, 17.641], [9.924, 2.818, 23.685], [9.842, 6.545, 19.972], [6.834, 8.591, 18.212], [4.626, 1.677, 14.259], [10.262, 1.982, 12.821], [10.051, 9.397, 16.671], [7.47, 4.285, 11.038], [3.325, 3.64, 14.476], [9.999, 6.303, 14.68], [8.339, 4.264, 15.358], [4.903, 9.291, 16.384], [5.947, 8.281, 14.667], [6.469, 0.89, 19.862], [4.839, 3.073, 19.143], [8.558, 1.688, 14.761], [2.445, 7.653, 15.459], [6.181, 0.624, 15.917], [5.951, 5.607, 15.123], [7.631, 6.794, 15.32], [8.528, 6.297, 17.499], [2.638, 8.744, 16.341], [10.245, 4.693, 16.402]]}, "structure_after_r2SCAN": {"cell_angstrom": [10.5, 10.5, 29.0], "elements": "Si Si Si O O O O O Si O O O O O O O O O Si O Si O O O Si O O O O O Si O Si O O Si Si O Si Si Si O O O Si O O O Si O O Si O Si Si O O O O O O O O Si O O O Si Si O Si Si Hf O O Hf Hf O Hf O O O O O O Hf O Hf O Hf Hf O O Hf Hf O O O O Hf O O Hf O O O O Hf Hf Hf O Hf O O O O O Hf O O O O O Hf O Hf Hf O Hf O O O Hf O Hf O O O O O Hf O O O B Y Y O Y O O O Y O O O O B O O Y O O Y", "tags": "10100011001001011011010010101011010110001111011001101101000110010101100012212221222112122222121212221112112111221111212111212122111122222121112111111111111111111111", "positions_angstrom": [[6.0, 7.482, 11.224], [5.356, 6.507, 5.931], [5.524, 1.592, 9.296], [4.18, 5.397, 5.77], [1.628, 4.806, 5.699], [1.114, 8.47, 7.865], [8.644, -0.032, 11.962], [6.281, 2.901, 13.643], [8.049, 5.33, 6.143], [6.78, 2.412, 8.596], [1.426, 7.992, 14.333], [6.089, 2.103, 6.079], [2.906, 4.525, 7.994], [4.697, 2.59, 10.295], [0.042, 10.028, 6.067], [10.19, 8.064, 12.429], [8.545, 3.379, 12.538], [6.75, 5.894, 5.338], [2.788, 5.635, 9.174], [4.769, 8.038, 12.151], [1.043, 8.726, 6.273], [5.543, 7.955, 9.766], [2.514, 9.02, 5.714], [9.442, 9.755, 8.399], [0.806, 0.998, 9.572], [4.476, 9.098, 7.617], [6.504, 5.997, 11.432], [7.927, 3.803, 6.652], [2.168, 3.47, 11.529], [8.487, 1.21, 6.848], [9.468, 9.41, 13.003], [2.35, 1.494, 9.792], [0.017, 8.71, 9.023], [0.092, 10.403, 13.686], [3.513, 2.834, 6.058], [3.168, 2.227, 10.987], [0.461, 6.986, 13.411], [0.571, 7.324, 5.613], [4.574, 1.642, 6.431], [4.758, 7.742, 8.451], [7.817, 3.101, 14.026], [0.777, 9.843, 9.971], [6.39, 0.486, 10.212], [6.027, 10.363, 12.72], [0.358, 5.767, 6.052], [10.375, 1.774, 10.605], [1.403, 5.929, 12.566], [5.62, 6.753, 7.514], [9.351, 6.058, 8.578], [1.337, 5.531, 9.948], [8.801, 4.958, 9.612], [4.083, 9.208, 6.037], [3.568, 5.406, 10.645], [1.974, 2.99, 14.831], [9.804, 0.37, 7.271], [9.74, 7.392, 9.448], [4.896, 7.964, 5.312], [0.142, 5.61, 7.672], [4.504, 1.344, 8.035], [7.239, 8.548, 11.377], [3.492, 1.352, 12.24], [0.369, 1.413, 7.975], [4.37, 0.25, 5.613], [5.113, 9.086, 13.33], [9.456, 5.36, 5.316], [2.183, 1.365, 14.814], [3.315, 7.041, 8.618], [2.083, 5.087, 11.356], [7.074, 10.155, 11.478], [8.207, 6.273, 7.464], [3.06, 4.377, 6.371], [7.349, 2.369, 7.06], [8.244, 5.138, 18.946], [9.974, 5.276, 23.245], [6.478, 8.082, 23.3], [8.504, 0.069, 19.218], [1.228, 9.234, 22.869], [9.976, 0.025, 23.246], [8.225, 3.983, 22.874], [7.413, 3.588, 18.081], [1.226, 7.764, 21.479], [1.225, 5.239, 21.287], [2.975, 5.276, 23.24], [2.572, 3.968, 18.848], [10.047, 1.227, 19.675], [2.976, 1.4, 21.77], [2.997, 6.347, 19.67], [8.228, 9.232, 22.874], [6.473, 2.833, 23.301], [6.475, 1.396, 21.776], [1.226, 3.984, 22.869], [8.224, 2.512, 21.487], [0.536, 3.388, 14.229], [2.977, 6.65, 21.771], [8.067, -0.017, 15.567], [4.735, 10.489, 21.288], [10.246, 9.271, 19.051], [2.977, 8.086, 23.296], [4.732, 5.24, 21.289], [4.727, 3.983, 22.871], [4.677, 2.866, 16.27], [5.579, 8.704, 18.331], [1.298, 0.013, 19.17], [8.227, 7.763, 21.485], [7.145, 8.59, 16.571], [3.982, 9.864, 14.172], [8.225, 5.236, 21.29], [4.39, 4.928, 15.473], [1.201, 5.408, 19.09], [6.241, 2.071, 17.621], [4.729, 7.764, 21.482], [9.974, 1.397, 21.773], [2.968, 1.264, 19.622], [1.905, 3.52, 16.379], [2.789, 9.193, 19.176], [0.837, 6.516, 17.364], [8.226, 10.487, 21.291], [9.854, 7.77, 17.78], [6.476, 5.274, 23.248], [8.42, 8.98, 14.152], [6.453, 5.981, 19.563], [4.684, 5.63, 17.284], [1.225, 10.489, 21.287], [1.288, 10.113, 15.507], [9.979, 8.085, 23.297], [4.457, 10.13, 19.302], [4.73, 9.234, 22.871], [1.224, 2.512, 21.48], [3.144, 2.4, 17.738], [3.11, 6.494, 15.151], [4.465, 0.618, 17.57], [10.125, 4.284, 18.357], [6.478, 6.647, 21.774], [4.727, 2.514, 21.481], [9.976, 6.648, 21.772], [6.477, 0.024, 23.25], [2.978, 0.026, 23.239], [8.117, 0.838, 17.399], [2.974, 2.836, 23.295], [7.934, 8.599, 18.763], [4.562, 5.094, 19.133], [1.607, 0.706, 17.276], [9.977, 2.835, 23.298], [9.9, 6.565, 19.598], [6.877, 8.556, 17.926], [4.602, 1.628, 14.076], [10.245, 1.964, 12.684], [10.074, 9.375, 16.322], [7.384, 4.187, 10.869], [3.297, 3.636, 14.156], [9.925, 6.306, 14.437], [8.282, 4.193, 15.117], [4.888, 9.226, 16.163], [5.904, 8.262, 14.452], [6.519, 0.906, 19.482], [4.884, 3.074, 18.76], [8.538, 1.632, 14.464], [2.433, 7.617, 15.248], [6.19, 0.567, 15.634], [5.945, 5.563, 14.653], [7.598, 6.759, 15.024], [8.542, 6.267, 17.172], [2.636, 8.68, 16.14], [10.205, 4.656, 16.105]]}, "run_times": ["melt and quench of 2 cells with the learned potential PET-MAD, 64 runs (164 atoms): 1,966 to 5,581 s each on 4 vCPUs (AMD EPYC, Intel Xeon).", "r²SCAN relaxation, 127 runs (164 atoms): 121 to 955 s each on 16 vCPUs (AMD EPYC, Intel Xeon).", "HSE06 single point, 4 runs (164 atoms): 541 to 671 s each on 16 vCPUs (AMD EPYC)."]}